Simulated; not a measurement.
{"formula": "Bi2TeSeBr2", "space_group": "P3m1", "property": "spin–orbit splittings at the band edges", "method": {"name": "r²SCAN with spin–orbit coupling", "program": "dft", "known_error": "In our tests on 11 semiconductors with no atom heavier than tellurium, r²SCAN's split-off energies were typically 5% under the measured ones (in Carrier and Wei, arXiv:cond-mat/0403409), while its gaps are usually too narrow, and its spin splittings have had only one test against measurement (Sakano et al., arXiv:1205.3005)."}, "notes": ["The bands, and so the gap, were made self-consistent with spin–orbit coupling, with no atom moved.", "Coordinates of k are in the reciprocal axes of the conventional cell.", "The remaining notes are on the crystal's structure and ground state.", "The ground state's two gaps alone don't show whether spin–orbit coupling has inverted the bands.", "Without spin–orbit coupling, the gap in r²SCAN+rVV10 of a compound of Pb, Bi or Po can be far wider than the real one, as it is in PbTe and Bi₂Te₃.", "With spin–orbit coupling a gap in r²SCAN+rVV10 is usually too narrow, unless the bands are inverted, so it needn't be nearer the real one than the gap without."], "caution": "Some of these results are doubtful; see the notes after them.", "structure": {"cell": {"a": 4.204, "c": 13.073}, "sites": [["Bi", "1a", 0, 0, 0], ["Bi", "1b", "1/3", "2/3", 0.4808], ["Te", "1a", 0, 0, 0.6167], ["Se", "1b", "1/3", "2/3", 0.1145], ["Br", "1c", "2/3", "1/3", 0.3358], ["Br", "1c", "2/3", "1/3", 0.8541]], "relaxed_in": "r²SCAN+rVV10", "starting_structure": "a calculated one from the Open Quantum Materials Database"}, "values": {"r²SCAN_gap_without_the_coupling_eV": 1.28, "r²SCAN_gap_with_the_coupling_eV": 0.42, "valence_top_at": "near k = (0.03, 0.03, 0)", "conduction_bottom_at": "near k = (0.02, 0.02, 0)", "valence_spin_splitting_meV": 150, "conduction_spin_splitting_meV": 240, "conduction_spin_splitting_coefficient_α_eV_Å": 2.2}, "ground_state": {"method": "r²SCAN+rVV10", "program": "dft", "energy_above_hull_meV_per_atom": 9, "magnetic_order": "none"}, "notes_on_the_results": {"notes": ["In so narrow a gap the coupling may have inverted the bands, which this calculation doesn't check.", "Without the coupling, neither edge is a threefold level that lies clear of the other bands, so no split-off energy is given.", "Spins at the valence edge: the band's two branches lie 149 meV apart. The edge lies 0.093 Å⁻¹ from Γ, where time reversal makes them meet, and 151 meV higher than the band there. That is more than the splitting, so the edge has been moved by something else, and no linear coefficient describes it. Close to Γ the band's branches part by 2αk, with α of 1.80 eV Å across [0 0 1] and next to nothing along it, which doesn't count as the edge's.", "Spins at the conduction edge: the band's two branches lie 245 meV apart. The edge lies 0.062 Å⁻¹ from Γ, where time reversal makes them meet, and 84 meV lower than the band there. Near Γ they part by 2αk, with a linear coefficient α of 2.19 eV Å across [0 0 1] and next to nothing along it. The spins circle round the point at right angles to k, in Rashba's pattern. Their component along any one axis makes up at most 50% of their squared length, with each direction of k weighted by its splitting squared. Rashba's pattern makes up 100% of the spins' squared length, with the same weights."]}, "run_times": {"this_property": ["r²SCAN single point, 2 runs (6 atoms): 8 s (72 k-points) and 12 s (225 k-points) on 4 vCPUs (Intel Xeon).", "r²SCAN single point with band energies, 5 runs (6 atoms, 72 k-points): from 7 s (bands at 3 k-points) to 16 s (bands at 58 k-points) on 4 vCPUs (Intel Xeon), summing to 55 s.", "r²SCAN+SOC single point with band energies (6 atoms, 72 k-points, with a search for the band edges over many further k-points): 16 s on 16 vCPUs (Intel Xeon).", "Together these used 9.3 vCPU-minutes."]}}